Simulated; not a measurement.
{"formula": "Zn2CrF6", "space_group": "P2_1/c", "property": "orbital make-up of the electronic states", "method": {"name": "r²SCAN+U (U = 1 eV on Cr), with Löwdin's projections of the states", "program": "our DFT code", "known_error": "In our tests on eleven compounds of Cr to Ni, VASP's U, which acts on other orbitals than our DFT code's, gave the d states 1 to 9 points more of the valence edge, in one made the lowest empty state another band's, and moved the d states' centre up by up to 0.4 eV and the anion's p down by up to 0.6 in the five where those were compared, while another choice of orbitals often changes a share by 10 to 60% of itself."}, "notes": ["Our DFT code projects the states on free atoms' orbitals, made orthogonal by Löwdin's method, and our own script averages over energy, so counts and shares are approximate.", "A shell's centre is the mean energy of the middle 80% of its filled states, over all its element's atoms, and its marks are the means around their 10% and 90% points. Its count includes its share of the bonds, so a formally empty shell has one too.", "What a shell has below the lowest energy that is counted, as in the 2s bands of N, O and F, is left out, so its count can be short.", "In our tests against measurement (in arXiv:1505.05245 and arXiv:2007.11150), r²SCAN put the d states of Zn and Cd 1.6 to 3.2 eV too high.", "Energies are from the valence-band top, and states are counted down to −12 eV, or −17 for Zn 3d. A shell may have gaps between its marks, so its centre is a mean and needn't be a level. Weight in a distant band can pull a mark far out, and the centre too.", "The U lowers the filled states of the shell that it acts on and raises the empty ones, so these figures depend on its size.", "The shares of the highest filled and the lowest empty state are means over any states that are degenerate with them. Those within 0.3 eV can differ, since a flatter band nearby can outweigh that state.", "The remaining notes are on the crystal's structure and ground state.", "In our tests on five chlorides and bromides, the gap in r²SCAN with a U was up to 1.5 eV too narrow. We have tested no fluoride, whose gap may be several eV too narrow.", "r²SCAN+U can choose the wrong magnetic order, or give one to a crystal that really has none."], "caution": "Some of these results are doubtful; see the notes after them.", "structure": {"cell": {"a": 5.359, "b": 4.705, "c": 10.171, "beta": 118.19}, "sites": [["Zn", "4e", 0.3223, 0.0329, 0.8145], ["Cr", "2a", 0, 0, 0], ["F", "4e", 0.0043, 0.2079, 0.1752], ["F", "4e", 0.3337, 0.1901, 0.0047], ["F", "4e", 0.3623, 0.7227, 0.1754]], "relaxed_in": "r²SCAN+U (U = 1 eV on Cr)", "starting_structure": "a calculated one from the Alexandria database"}, "values": {"filled_shells": {"Zn 3d": {"electrons_per_atom": 10.0, "centre_eV": -6.66, "lower_mark_eV": -8.3, "upper_mark_eV": -4.7}, "Cr 3d": {"electrons_per_atom": 4.3, "centre_eV": -1.8, "lower_mark_eV": -6.7, "upper_mark_eV": -0.1}, "F 2p": {"electrons_per_atom": 5.7, "centre_eV": -6.43, "lower_mark_eV": -8.4, "upper_mark_eV": -4.6}}, "shares_within_0.3_eV_of_the_valence_band_top_percent": {"Cr 3d": 81, "F 2p": 13, "the rest": 6}, "shares_within_0.3_eV_of_the_conduction_band_bottom_percent": {"Cr 3d": 6, "F 2p": 5, "the rest": 89}, "shares_of_the_highest_filled_state_percent": {"Cr 3d": 82, "F 2p": 13, "the rest": 4}, "shares_of_the_lowest_empty_state_percent": {"Cr 3d": 11, "F 2p": 4, "the rest": 84}, "other_spins_edge_below_the_valence_band_top_eV": 3.81, "other_spins_edge_above_the_conduction_band_bottom_eV": 0.07, "top_and_bottom_have_opposite_spins": false}, "ground_state": {"method": "r²SCAN+U", "program": "our DFT code", "energy_above_hull_meV_per_atom": 80, "magnetic_order": "ferromagnetic", "kind_of_order_is_decided_in_this_method": false}, "notes_on_the_results": {"notes": ["The rest of the states lies in shells that aren't named, such as most elements' outer s, or in no orbital, as between the atoms. At the conduction-band bottom it is so large that the named shells are a poor description. Most metals' empty p shells aren't projected on, so their neighbours' counts and shares take in part of that weight.", "The remaining notes are on the crystal's structure and ground state.", "The magnetic order is undecided, since the lowest states are too close to rank with confidence.", "The gap depends on the order: in r²SCAN+U and on the same k-points, another state, with opposed spins and no net moment, has a gap that is 0.06 eV wider.", "The electrons with a U may settle in several states, and this is the lowest that a search found in this cell."]}, "run_times": {"this_property": ["Our DFT code, r²SCAN+U single point with density of states (18 atoms, 90 k-points, 924-point k-mesh for the density of states, spin-polarised): 64 s on 16 vCPUs (AMD EPYC)."]}}